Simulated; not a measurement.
{"formula": "CuSiO3·H2O", "space_group": "R-3", "property": "the elastic constants, and the bulk, shear and Young's moduli", "method": {"name": "small strains, starting from the crystal as relaxed in SCAN", "program": "VASP 6.6.1", "run_in": "SCAN", "as_run": ["VASP strained the relaxed crystal, in SCAN."], "in_general": "The cell is strained slightly along each independent direction, its atoms are relaxed, and the elastic constants are read from the stresses, in the ground state's own method and magnetic order. The moduli are Hill's means for a dense polycrystal at 0 K. They say how a perfect crystal gives at first, and nothing of when it yields or breaks. Our DFT code, VASP or ABINIT gives the forces and stresses, and our own scripts fit the constants to them. Outside our DFT code they also relax the atoms, and they correct VASP's stress for its cutoff."}, "notes": ["VASP strained the relaxed crystal, in SCAN."], "structure": {"cell": {"a": 14.546, "c": 7.726}, "sites": [["Cu", "18f", 0.0019, 0.4061, 0.4343], ["H", "18f", 0.027, 0.152, 0.9566], ["H", "18f", 0.0622, 0.8864, 0.1914], ["Si", "18f", 0.0407, 0.8239, 0.5418], ["O", "18f", 0.0181, 0.7186, 0.4366], ["O", "18f", 0.0457, 0.8632, 0.0712], ["O", "18f", 0.0669, 0.5592, 0.383], ["O", "18f", 0.0723, 0.1805, 0.4158]], "relaxed_in": "SCAN", "starting_structure": "a measured one from the Crystallography Open Database"}, "values": {"bulk_modulus_in_GPa": 101, "shear_modulus_in_GPa": 45, "Young's_modulus_in_GPa": 117}, "notes_on_the_results": {"notes": ["Elastic constants in GPa (atoms relaxed under strains of about 1%, x along a and y in the plane of a and b, averaged over magnetic domains): C₁₁ = 161, C₁₂ = 74.7, C₁₃ = 64.2, C₃₃ = 181, C₄₄ = 45.2, C₁₄ = 11.3, C₁₅ = 6.2.", "A polycrystal, by Hill's mean: bulk modulus 101 GPa, shear modulus 44.9 GPa, Young's modulus 117 GPa, Poisson's ratio 0.31."]}, "run_times": {"this_calculation": ["The learned potential PET-OMat, finite-difference Hessian to precondition DFT's relaxation, 13 runs (48 atoms): 33 to 37 s each on 4 vCPUs (AMD EPYC), summing to 7.6 min.", "VASP, SCAN relaxation in a fixed cell for the elastic constants, 13 runs (48 atoms, 48 k-points, spin-polarised): from 72 min (6 steps) to 4.2 h (7 steps) on 32 vCPUs, summing to 27 h.", "Together these used 863 vCPU-hours."]}}